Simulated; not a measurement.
{"formula": "CuMn5Br12", "space_group": "C2/m", "property": "refractive index and optical absorption", "method": {"name": "r²SCAN+U+rVV10 by independent particles, moved to HSE06's gap, without excitons, local fields, phonons or spin–orbit coupling", "program": "dft", "known_error": "We have no test on magnets, and in our tests on 54 other crystals with direct gaps over 1.2 eV, it missed the refractive index measured below the gap by 3% on average."}, "notes": ["HSE06 can hold up moments and open a false gap in a compound that is really a metal, as many with one d electron or a mixed valence are.", "The onsets share the error of HSE06's gap. In our tests on 44 magnetic insulators of 3d metals, HSE06 missed the measured gap, mostly an edge of absorption, by 0.7 eV on average, and was usually too wide.", "The remaining notes are on the crystal's structure and ground state.", "r²SCAN binds monovalent Cu in halides too weakly against divalent Cu and the metal, by 0.3 to 0.5 eV for each Cu atom in our tests against measurement. So it makes the real CuCl, CuBr and CuI unstable, and halides with less Cu too stable.", "r²SCAN+U+rVV10 can choose the wrong magnetic order, or give one to a crystal that really has none."], "caution": "Some of these results are doubtful; see the notes after them.", "structure": {"cell": {"a": 6.574, "b": 11.582, "c": 12.618, "beta": 81.1}, "sites": [["Cu", "2a", 0, 0, 0], ["Mn", "2d", 0, 0.5, 0.5], ["Mn", "4g", 0, 0.3278, 0], ["Mn", "4h", 0, 0.1675, 0.5], ["Br", "4i", 0.1298, 0, 0.6219], ["Br", "4i", 0.2718, 0, 0.113], ["Br", "8j", 0.1295, 0.3335, 0.6232], ["Br", "8j", 0.2064, 0.1643, 0.878]], "relaxed_in": "r²SCAN+U+rVV10 (U = 1.7 eV on Mn)", "starting_structure": "a guess, made by putting other elements into another crystal's structure, and relaxing or resizing it with learned potentials"}, "values": {"refractive_index_at_long_wavelengths": 2.03, "electronic_permittivity": 4.14, "refractive_index_at_589_nm": 2.08, "refractive_index_at_589_nm_by_polarisation": {"nearly perpendicular to the bc plane": 1.95, "along b": 2.01, "at 7° from c": 2.28}, "birefringence_at_long_wavelengths": 0.144, "birefringence_at_589_nm": 0.332, "abbe_number": null, "onset_of_direct_absorption_at_1_per_μm_eV": 1.66, "onset_above_band_gap_eV": 0.07, "onset_of_direct_absorption_at_10_per_μm_eV": 1.83, "direct_absorption_at_589_nm_per_μm": 6.9, "efficiency_of_an_ideal_solar_cell_0.5_μm_thick_by_direct_absorption_percent": 26.5}, "ground_state": {"method": "r²SCAN+U+rVV10", "program": "dft", "energy_above_hull_meV_per_atom": 14, "magnetic_order": "antiferromagnetic"}, "notes_on_the_results": {"notes": ["Every transition is moved up by 1.13 eV, which makes the least direct gap 1.62 eV, as in HSE06. The band gap in HSE06 is 1.60 eV, and without phonons nothing is absorbed between the two. The calculated cell, of 36 atoms, is nearly 6 copies of a smaller one, whose bands it folds together, so the least direct gap here may be an indirect gap of that smaller cell.", "The transition across r²SCAN+U+rVV10's least direct gap is forbidden or nearly so: its Kane energy 2|p|²/m is under 0.01 eV. No transition at that point up to 3.0 eV higher has a mean Kane energy of 1 eV.", "Some polarisation reaches 1 per μm at 1.65 eV, and at 1.93 eV all of them do, a spread of 0.28 eV. The first polarisation lies at 7° from a and the last perpendicular to the ab plane, 84° apart. In between, the strongest absorption falls back to 1.5 per μm, at 1.74 eV.", "Up to 9 eV, the mean ε₂, smoothed by 0.1 eV, has 5 peaks, of which the lowest in energy and the most prominent are 1.6 at 1.9 eV, 0.80 at 2.8 eV, 0.41 at 4.4 eV and 6.3 at 8.2 eV.", "Light of 589 nm lies above the direct gap, so the index there is the real part of a complex one, which we haven't tested and which can change fast with the wavelength. The mean index rises by 0.0571 from 656 to 486 nm, for an Abbe number of 18.9, which doesn't count, since the crystal absorbs at or near those wavelengths.", "Sunlight (AM1.5G) offers 25.6 mA/cm² above the band gap of 1.60 eV, of which a film 500 nm thick on a mirror, with no reflection at its front, absorbs 22.2. With only the radiative loss of a perfect absorber with that gap, a film's efficiency would be 26.5%. That is as uncertain as the absorption near the edge.", "The shift exceeds the gap that it corrects, so the strength of the absorption near the edge is uncertain. Where that absorption is strong, the index is uncertain too, even at long wavelengths. In a magnet one shift for all transitions is crude, and those within an ion's own shell, which colour many such crystals, are missing. Local fields would lower the index and the absorption most for light polarised perpendicular to its layers. In our tests on four layered semiconductors, that index less the one within the layers was 0.2 to 0.6 too high, so a large birefringence may be half the real one, and a small one many times too small or of the wrong sign.", "The remaining notes are on the crystal's structure and ground state.", "The crystal has moments on Cu, which has no U, and in our tests on such compounds the gap in r²SCAN+U+rVV10 was typically a third of HSE06's."]}, "run_times": {"this_property": ["HSE06 single point with band energies (36 atoms, 6 k-points, bands at 10 k-points, spin-polarised): 85 s on 32 vCPUs (Intel Xeon).", "r²SCAN+U+rVV10 single point with independent-particle optics (36 atoms, 48 k-points, 12-point k-mesh for the optics, 398 bands, k·p interpolation between the k-points, spin-polarised): 4.4 min on 16 vCPUs (Intel Xeon).", "r²SCAN+U+rVV10 single point with independent-particle optics (36 atoms, 48 k-points, 1 k-point for the optics, 95 empty bands, spin-polarised): 1.9 min on 16 vCPUs (Intel Xeon).", "Together these used 2.4 vCPU-hours."]}}